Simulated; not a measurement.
{"formula": "Nb3Ru", "space_group": "Cmcm", "property": "orbital make-up of the electronic states", "method": {"name": "r²SCAN, with Löwdin's projections of the states", "program": "our DFT code", "known_error": "In our tests on 61 crystals, our DFT code and VASP agreed within 0.05 eV on a centre and 1 point on a share nine times in ten, but another choice of orbitals often changes a share by 10 to 60% of itself, and typically moves a centre by 0.1 eV, or by 0.3 for an early metal's d and 0.7 for a metal's p."}, "notes": ["Our DFT code projects the states on free atoms' orbitals, made orthogonal by Löwdin's method, and our own script averages over energy, so counts and shares are approximate.", "A shell's centre is the mean energy of the middle 80% of its filled states, over all its element's atoms, and its marks are the means around their 10% and 90% points. Its count includes its share of the bonds, so a formally empty shell has one too.", "Energies are from the Fermi level, and states are counted down to −12 eV, or −17 for Nb 4d. A shell may have gaps between its marks, so its centre is a mean and needn't be a level. Weight in a distant band can pull a mark far out, and the centre too.", "Densities of states are of both spins, and are converged to about 5%, except beside narrow peaks and in dips. Those at the Fermi level are averaged over about 0.1 eV, so beside a steep edge they take in its tail.", "The rest of the states lies in shells that aren't named, such as most elements' outer s, or in no orbital, as between the atoms. Most metals' empty p shells aren't projected on, so their neighbours' counts and shares take in part of that weight."], "values": {"filled_shells": {"Nb 4d": {"electrons_per_atom": 4.2, "centre_eV": -2.26, "lower_mark_eV": -4.2, "upper_mark_eV": -0.6}, "Ru 4d": {"electrons_per_atom": 7.2, "centre_eV": -2.95, "lower_mark_eV": -4.2, "upper_mark_eV": -1.2}}, "states_at_the_fermi_level_per_eV_per_atom": 0.59, "mean_states_per_eV_per_atom_in_ranges_from_the_fermi_level": {"−1.5 to 0 eV": 1.0, "−0.3 to 0 eV": 0.55, "0 to 0.3 eV": 0.61, "0 to 1.5 eV": 0.94}, "shares_at_the_fermi_level_percent": {"Nb 4d": 67, "Ru 4d": 19, "the rest": 14}, "states_at_the_fermi_level_per_eV_per_atom_of_its_element": {"Nb 4d": 0.53, "Ru 4d": 0.44}}, "structure": {"cell": {"a": 6.453, "b": 9.105, "c": 4.556}, "sites": [["Nb", "4c", 0, 0.1245, 0.25], ["Nb", "8g", 0.2478, 0.3754, 0.25], ["Ru", "4c", 0, 0.6254, 0.25]], "relaxed_in": "r²SCAN", "starting_structure": "a calculated one from the Alexandria database"}, "ground_state": {"method": "r²SCAN", "program": "our DFT code", "energy_above_hull_meV_per_atom": 14, "magnetic_order": "none"}, "notes_on_the_results": {"notes": ["Within 1.5 eV of the Fermi level the density of states, per eV and atom and averaged over about 0.1 eV, is highest (1.60) at +1.00 eV. Within 1.5 eV of the Fermi level it is lowest (0.44) at +0.45 eV.", "The remaining notes are on the crystal's structure and ground state.", "The crystal lies 14 meV per atom above another structure of this formula, one from OQMD in space group P4/mmm."]}, "run_times": {"this_property": ["Our DFT code, r²SCAN single point with density of states (8 atoms, 392 k-points, 2,535-point k-mesh for the density of states): 13 s on 16 vCPUs (AMD EPYC)."]}}